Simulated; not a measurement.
{"formula": "KLiS2O7", "space_group": "P-1", "property": "band gap", "method": {"name": "HSE06, without phonons or spin–orbit coupling, but for the values that name the coupling", "program": "dft"}, "structure": {"cell": {"a": 5.34, "b": 7.384, "c": 7.488, "alpha": 102.68, "beta": 92.04, "gamma": 95.51}, "sites": [["K", "2i", 0.1938, 0.2847, 0.4301], ["Li", "2i", 0.1833, 0.1069, 0.894], ["S", "2i", 0.2997, 0.6988, 0.9014], ["S", "2i", 0.3097, 0.7834, 0.2934], ["O", "2i", 0.0979, 0.8939, 0.2978], ["O", "2i", 0.1223, 0.8393, 0.9075], ["O", "2i", 0.2257, 0.528, 0.7693], ["O", "2i", 0.2727, 0.6317, 0.0951], ["O", "2i", 0.2975, 0.6626, 0.4212], ["O", "2i", 0.4395, 0.2254, 0.0984], ["O", "2i", 0.4467, 0.1111, 0.7054]], "relaxed_in": "r²SCAN", "starting_structure": "a guess, made by putting other elements into another crystal's structure, and relaxing or resizing it with learned potentials"}, "values": {"band_gap_eV": 7.76, "gap_type": "direct", "valence_top_at": "Γ", "conduction_bottom_at": "Γ", "least_direct_gap_eV": 7.76, "band_gap_with_spin_orbit_eV": 7.76}, "ground_state": {"method": "r²SCAN", "program": "dft", "energy_above_hull_meV_per_atom": 0, "band_gap_eV": 6.51, "magnetic_order": "none"}, "notes_on_the_results": {"notes": ["Spin–orbit coupling doesn't change the gap in r²SCAN on this structure, and so is taken not to change HSE06's."], "on_the_method": {"known_error": "In our tests on 19 crystals other than halides to which it gave over 6 eV, HSE06 missed the measured gap, mostly an edge of absorption, by 0.65 eV on average, and was usually too narrow."}}, "run_times": {"this_property": ["HSE06 single point with band energies (22 atoms, 24 k-points, bands at 4 k-points): 20 s on 16 vCPUs (Intel Xeon).", "r²SCAN+SOC single point with band energies (22 atoms, 36 k-points, with a search for the band edges over many further k-points): 30 s on 16 vCPUs (Intel Xeon).", "Together these used 13 vCPU-minutes.", "Of these, the runs added for a study of the band edges with spin–orbit coupling (methods run: r²SCAN+SOC) used 8.0 vCPU-minutes.", "A calculation may also rest on runs that weren't added for it."]}}